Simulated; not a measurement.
{"formula": "RbK3In2Br6", "space_group": "C2/m", "property": "relaxed structure and formation energy", "method": {"name": "r²SCAN+rVV10", "program": "dft"}, "notes": ["A learned potential took the relaxation's first steps, and DFT finished it. No distortion of lower symmetry was looked for, except any that an order of spins or orbitals brings, so the crystal may be unstable against one.", "The hull is built from a list of measured and predicted phases of these elements, in the same method. Most of those were relaxed by a learned potential and then loosely by DFT, which in a few left the potential's cell as it was.", "A label such as K1 counts that element's sites, in the structure's order.", "The formation energy is relative to bcc Rb, bcc K, fcc In and solid Br₂.", "Our list of phases has no other structure of this formula, so none was compared.", "The gap of a halide in r²SCAN+rVV10 is typically 25 to 35% too narrow, by our tests."], "structure": {"cell": {"a": 20.42, "b": 4.653, "c": 9.38, "beta": 104.08}, "sites": [["Rb", "2a", 0, 0, 0], ["K", "2c", 0, 0, 0.5], ["K", "4i", 0.3332, 0, 0.168], ["In", "4i", 0.3324, 0, 0.6655], ["Br", "4i", 0.1661, 0, 0.5857], ["Br", "4i", 0.1701, 0, 0.0816], ["Br", "4i", 0.4989, 0, 0.2594]], "relaxed_in": "r²SCAN+rVV10", "before_relaxation": {"source": "a calculated one from the Alexandria database", "space_group": "C2/m", "cell": {"a": 20.817, "b": 4.774, "c": 9.548, "beta": 103.43}, "sites": [["Rb", "2a", 0, 0, 0], ["K", "2c", 0, 0, 0.5], ["K", "4i", 0.3325, 0, 0.1693], ["In", "4i", 0.3328, 0, 0.6667], ["Br", "4i", 0.1672, 0, 0.5824], ["Br", "4i", 0.1697, 0, 0.082], ["Br", "4i", 0.4987, 0, 0.2589]]}}, "values": {"formation_energy_eV_per_atom": -1.536, "energy_above_hull_meV_per_atom": 37, "cohesive_energy_eV_per_atom": 3.02, "band_gap_eV": 3.31, "gap_is_direct": true, "least_direct_gap_eV": 3.31, "density_g_per_cm3": 3.5, "volume_Å3_per_atom": 36.02, "magnetic_order": "none", "dimensions_of_bonding": 3, "is_polar": false, "nearest_neighbours_Å": {"K–Br": 3.23, "In–Br": 3.29, "Rb–Br": 3.37}, "neighbours": {"Rb": "6 Br at 3.37 Å [RbBr₆ octahedron]", "K1 and K2": "6 Br at 3.23 to 3.29 Å [KBr₆ octahedron]", "In": "6 Br at 3.29 to 3.34 Å [InBr₆ octahedron]", "Br1": "3 K (2 at 3.28 and 1 at 3.29 Å) and 3 In (1 at 3.29 and 2 at 3.32 Å)", "Br2": "3 K (1 at 3.23 and 2 at 3.29 Å), 2 In at 3.33 Å and 1 Rb at 3.37 Å", "Br3": "3 K (2 at 3.24 and 1 at 3.28 Å), 1 In at 3.34 Å and 2 Rb at 3.37 Å"}, "lowest_mixture_of_other_formulas": [{"formula": "KBr", "space_group": "Fm-3m", "share_of_atoms": 0.5, "formation_energy_eV_per_atom": -1.979, "structure_is_from": "the Materials Project"}, {"formula": "RbInBr3", "space_group": "P-3", "share_of_atoms": 0.417, "formation_energy_eV_per_atom": -1.4, "structure_is_by_analogy": true}, {"formula": "In", "share_of_atoms": 0.083}], "energy_above_that_mixture_meV_per_atom": 37}, "notes_on_the_results": {"notes": ["Through its 6 Br, In shares edges with 4 In. That count leaves out Rb and K.", "No moments survive from a start with parallel spins.", "The band gap is direct, at the zone-boundary point k = (1, 0, −0.5). Here k is in the reciprocal axes of the conventional cell."], "on_the_method": {"known_error": "On compounds with a large volume per atom in our tests, it missed measured formation enthalpies by 0.06 eV per atom and volumes by 1.7% on average. Its competing phases and elements may have used any of our builds. Put on one zero, their energies agreed within 0.13 meV per atom in nine of ten, but about one magnetic run in fifty ended in another state."}}, "run_times": {"relaxation_and_ground_state": ["The learned potential PET-MAD, first guess at the structure, which DFT may not use (12 atoms): 11 s on 4 vCPUs (Intel Xeon).", "r²SCAN+rVV10 single point (12 atoms, 24 k-points, spin-polarised): 29 s on 4 vCPUs (Intel Xeon).", "r²SCAN+rVV10 relaxation, 2 runs (12 atoms): 10 s (96 k-points, 2 steps) and 13 s (24 k-points, 8 steps) on 16 vCPUs (Intel Xeon).", "r²SCAN+rVV10 single point with band energies, 2 runs (12 atoms, 24 k-points): 8 s (bands at 32 k-points) and 10 s (bands at 76 k-points) on 16 vCPUs (Intel Xeon).", "r²SCAN+rVV10 single point with band energies (12 atoms, 24 k-points, bands at 15 k-points): 22 s on 4 vCPUs (Intel Xeon).", "Together these used 15 vCPU-minutes."]}}